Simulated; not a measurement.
{"formula": "K4Ac3PuS8", "space_group": "R-3m", "property": "electric field gradients and quadrupole couplings", "method": {"name": "r²SCAN+rVV10", "program": "dft", "known_error": "In our tests on 74 crystals, none a known magnet or with a U, 83 quadrupole couplings lay typically 10% from the measured ones, but small ones can be far off, and in four salts with nearly degenerate d orbitals Fe's Mössbauer splittings were mostly 1.6 to 3 times too large."}, "notes": ["The gradients are for atoms at rest. Vzz is the tensor's principal value of largest size. A coupling is the size of eQVzz/h, for the isotope's tabulated quadrupole moment Q (Stone, IAEA, INDC(NDS)-0833, 2021). A site's number counts its element's sites in the structure's order.", "Spin–orbit coupling is left out, which can move the gradients at and beside Pu. In our tests it moved some heavy elements' by next to nothing, and Bi's in Bi₂Se₃ by over half.", "We haven't compared a gradient at Ac with measurement, so the known error doesn't cover it.", "The remaining notes are on the crystal's structure and ground state.", "A partly filled 5f shell has several states in r²SCAN, and a calculation can end in one that is up to 0.1 eV per atom above the lowest, with another gap and another ranking of the magnetic orders.", "r²SCAN puts the filled 5f levels of plutonium too high and the empty ones too low, so the real gap may be much wider than r²SCAN's.", "With spin–orbit coupling a gap in r²SCAN+rVV10 is usually too narrow, so it needn't be nearer the real one than the gap without.", "r²SCAN+rVV10 can choose the wrong magnetic order, or give one to a crystal that really has none."], "caution": "The crystal's structure or ground state is in some doubt; see the notes after the results.", "structure": {"cell": {"a": 8.691, "c": 21.826}, "sites": [["K", "3a", 0, 0, 0], ["K", "9e", 0.5, 0, 0], ["Ac", "9d", 0.5, 0, 0.5], ["Pu", "3b", 0, 0, 0.5], ["S", "6c", 0, 0, 0.2404], ["S", "18h", 0.1603, 0.8397, 0.5711]], "relaxed_in": "r²SCAN+rVV10", "starting_structure": "a calculated one from the Alexandria database"}, "values": {"sites": {"K1": {"Vzz_1e21_V_per_m2": -0.53, "asymmetry": 0.08, "Vzz_axis": "at 47° to its shortest bond (to S)", "isotope": "39K", "quadrupole_coupling_size_MHz": 0.771, "highest_NQR_line_MHz": 0.386}, "K2": {"Vzz_1e21_V_per_m2": -0.98, "asymmetry": 0.43, "Vzz_axis": "at 45° to its shortest bond (to S)", "isotope": "39K", "quadrupole_coupling_size_MHz": 1.43, "highest_NQR_line_MHz": 0.738}, "Ac": {"Vzz_1e21_V_per_m2": 15.6, "asymmetry": 0.35}, "Pu": {"Vzz_1e21_V_per_m2": null}, "S1": {"Vzz_1e21_V_per_m2": 0.68, "asymmetry": 0.05, "isotope": "33S", "quadrupole_coupling_size_MHz": 1.14, "highest_NQR_line_MHz": 0.572}, "S2": {"Vzz_1e21_V_per_m2": 1.77, "asymmetry": 0.27, "isotope": "33S", "quadrupole_coupling_size_MHz": 2.97, "highest_NQR_line_MHz": 1.5}}}, "ground_state": {"method": "r²SCAN+rVV10", "program": "dft", "energy_above_hull_meV_per_atom": 11, "magnetic_order": "ferromagnetic", "kind_of_order_is_decided_in_this_method": false}, "notes_on_the_results": {"notes": ["In 10²¹ V/m², Vzz comes out as +12.3 (asymmetry 0.51) at Pu. That isn't given as a value, since the f shell may be partly filled, and this calculation can't be relied on for which of its orbitals are filled.", "The gradients are those of the magnetic state, whose order, uneven filling of the orbitals or slight distortion can give a site a gradient or an asymmetry that the structure's symmetry forbids. Where it makes a site's atoms differ, the largest is given. Vzz runs from +1.34 to +1.77 at S2. An NQR line leaves out the hyperfine field of that order, which would split it.", "The remaining notes are on the crystal's structure and ground state.", "The ground state's moments on plutonium are the spins alone, without the orbital moments that spin–orbit coupling brings. The real moments on plutonium, and their order, may be quite different, or they may vanish.", "The magnetic order is undecided, since the lowest states are too close to rank with confidence."]}, "run_times": {"this_property": ["r²SCAN+rVV10 single point with electric field gradients (16 atoms, 100 k-points, spin-polarised): 81 s on 16 vCPUs (Intel Xeon)."]}}